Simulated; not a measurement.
{"formula": "Ba2ZnSi2O7", "space_group": "C2/c", "property": "lattice thermal conductivity", "of": {"temperature_K": 600}, "method": {"name": "the phonons' Boltzmann equation with three-phonon, four-phonon and isotope scattering, and wave-like tunnelling between branches, on forces from r²SCAN", "program": "The DFT code, phono3py 4.13 and FourPhonon 1.3, with our own scripts for the force constants", "known_error": "In our test of r²SCAN near 300 K on 7 crystals with such strongly damped phonons, it was typically a factor of 1.4 from the measured value, and mostly too low."}, "notes": ["The conductivity is a mean over directions, for the perfect lattice as it is at 0 K, whether or not that survives to this temperature.", "The force constants were fitted to the forces in 70 randomly displaced supercells, with Born charges found by perturbation theory with r²SCAN.", "The strongest bonds set the cubic forces' share, which says little of a loosely held atom.", "The carriers' medians are weighted by the heat that each mode carries, and that of the free path needn't be the product of the other two. These medians follow whichever modes still carry the heat, so more scattering can raise them.", "Branches are counted from the lowest at each wavevector.", "The phonons' mesh has 250 wavevectors, and a listed mode's share of the heat is that of all its equivalent wavevectors together. The modes nearest Γ also stand for the longer waves that the mesh misses, so their shares, and those of the lowest frequencies, depend on the mesh.", "Tunnelling between branches is in the conductivity, and is left out of the shares of the heat and of the medians.", "The grains' walls are taken to scatter every phonon. The values by axis within one grain have the bulk crystal's tunnelling.", "An element's sites are numbered in the order in which the structure lists them.", "Wavevectors q are in the reciprocal axes of the conventional cell.", "The remaining notes are on the crystal's structure and ground state.", "The gap in r²SCAN is typically 20 to 30% too narrow, by our tests."], "caution": "Some of these results are doubtful; see the notes after them.", "structure": {"cell": {"a": 8.44, "b": 10.74, "c": 8.448, "beta": 111.07}, "sites": [["Ba", "8f", 0.2263, 0.0424, 0.4738], ["Zn", "4e", 0, 0.7416, 0.25], ["Si", "8f", 0.1141, 0.2816, 0.1371], ["O", "4e", 0, 0.3333, 0.25], ["O", "8f", 0.0286, 0.3525, 0.9555], ["O", "8f", 0.1093, 0.1323, 0.1322], ["O", "8f", 0.199, 0.1573, 0.7649]], "relaxed_in": "r²SCAN", "starting_structure": "a measured one from the Crystallography Open Database"}, "values": {"conductivity_W_per_m_K": 1.8, "conductivity_by_axis_W_per_m_K": {"a": 2.0, "b": 1.5, "c": 2.1}, "principal_conductivities_W_per_m_K": [1.5, 1.7, 2.2], "isotopically_pure_conductivity_W_per_m_K": 1.8, "conductivity_in_100_nm_grains_W_per_m_K": 1.5, "conductivity_by_axis_within_one_100_nm_grain_W_per_m_K": {"a": 1.8, "b": 1.2, "c": 1.8}, "frequency_below_which_heat_is_carried_in_100_nm_grains_cm-1": {"50%": 55, "90%": 301}, "percent_of_heat_by_the_lowest_three_branches_in_100_nm_grains": 69, "lattice_thermal_diffusivity_mm2_per_s": 0.73, "isochoric_heat_capacity_MJ_per_m3_K": 2.5, "heat_carriers": {"median_free_path_nm": 17, "median_speed_km_per_s": 2.6, "median_lifetime_ps": 5.1, "percent_of_heat_capacity_that_carries_half_the_heat": 0.56}, "frequency_below_which_heat_is_carried_cm-1": {"50%": 49, "90%": 218}, "percent_of_heat_by_frequency_cm-1": {"0 to 100": 80, "100 to 200": 9, "200 to 300": 3, "300 to 400": 1, "400 to 500": 2, "500 to 600": 1, "over 600": 4}, "percent_of_heat_by_branch": {"1": 23, "2": 29, "3": 23, "4": 2, "5": 1, "6": 1, "7 to 72": 21}, "modes_that_carry_the_most_heat": [{"branch": 3, "at": "q = (0, 1/5, 0)", "equivalent_wavevectors": 2, "frequency_cm-1": 32, "speed_km_per_s": 5.1, "lifetime_ps": 27, "percent_of_heat": 6.5}, {"branch": 2, "at": "q = (0, 1/5, 1/5)", "equivalent_wavevectors": 4, "frequency_cm-1": 31, "speed_km_per_s": 2.8, "lifetime_ps": 18, "percent_of_heat": 3.1}, {"branch": 2, "at": "q = (1/5, 0, 0)", "equivalent_wavevectors": 2, "frequency_cm-1": 25, "speed_km_per_s": 2.8, "lifetime_ps": 26, "percent_of_heat": 2.7}, {"branch": 2, "at": "q = (1/5, 1/5, 0)", "equivalent_wavevectors": 4, "frequency_cm-1": 31, "speed_km_per_s": 2.8, "lifetime_ps": 14, "percent_of_heat": 2.3}, {"branch": 3, "at": "q = (1/5, 0, 0)", "equivalent_wavevectors": 2, "frequency_cm-1": 44, "speed_km_per_s": 4.8, "lifetime_ps": 7.3, "percent_of_heat": 2.3}, {"branch": 1, "at": "q = (1/5, 1/5, 0)", "equivalent_wavevectors": 4, "frequency_cm-1": 27, "speed_km_per_s": 2.5, "lifetime_ps": 17, "percent_of_heat": 2.2}, {"branch": 3, "at": "q = (0, 0, 1/5)", "equivalent_wavevectors": 2, "frequency_cm-1": 46, "speed_km_per_s": 4.9, "lifetime_ps": 6.8, "percent_of_heat": 2.2}, {"branch": 2, "at": "q = (1/5, 1/5, −1/5)", "equivalent_wavevectors": 4, "frequency_cm-1": 36, "speed_km_per_s": 2.9, "lifetime_ps": 12, "percent_of_heat": 2.2}], "heat_capacity_weighted_anharmonic_linewidth_percent_of_frequency": 5.3, "cubic_forces_at_classical_thermal_displacements_percent_of_harmonic": 21, "four_phonon_percent_of_heat_carrying_phonons_scattering": 12, "tunnelling_percent_of_conductivity": 24}, "ground_state": {"method": "r²SCAN", "program": "dft", "energy_above_hull_meV_per_atom": 0, "magnetic_order": "none"}, "notes_on_the_results": {"notes": ["The direction of the lowest principal value lies along b.", "The conductivity would be 12% higher without four-phonon scattering, and unchanged in the relaxation-time approximation.", "Our own correction for the longest sound waves, which phono3py's mesh samples poorly, gives 13% of the conductivity.", "Tunnelling isn't calculated again for the mean values without four-phonon scattering, with one isotope of each element and in grains, but is held at 0.44 W/(m K).", "By the fitted force constants, the lowest optical mode at Γ is 71 cm⁻¹, with 45% of its kinetic energy on O (23% on O1 and 12% on O4), 26% on Zn and 18% on Ba; and the lowest mode of the waves that double the cell, at q = (0, 0, 1/2), is 51 cm⁻¹, moving the atoms mostly along a, with 65% of its kinetic energy on Ba and 18% on O.", "At 600 K its phonons are strongly damped. Heat then also shifts their frequencies, which is left out, and can change the value by a third or more.", "A separate calculation of its harmonic spectrum, by frozen waves, found no imaginary mode at its own wavevectors."]}, "run_times": {"this_property": ["Drawing of randomly displaced supercells: 3 s on 4 vCPUs (AMD EPYC).", "r²SCAN single point, 74 runs: from 7 s (96 atoms, 2 k-points) to 33 s (120 atoms, 4 k-points) on 16 vCPUs, summing to 17 min.", "r²SCAN DFPT permittivity and Born charges with their ground state (24 atoms, 30 k-points, further k-points of its own for the field's response): 23 s on 16 vCPUs (AMD EPYC).", "phono3py and FourPhonon, phonon Boltzmann transport with three-phonon scattering and randomly sampled four-phonon processes, after a fit of force constants to given forces (24 atoms, 250 three-phonon q-points): 7.4 min on 16 vCPUs (AMD EPYC).", "Together these used 6.7 vCPU-hours."]}}